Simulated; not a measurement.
{"formula": "Li2LaAlO4", "space_group": "I-42m", "property": "relaxed structure and formation energy", "method": {"name": "r²SCAN", "program": "dft", "known_error": "On oxides and halides in our tests, it missed measured formation enthalpies by 0.07 eV per atom and volumes by 1% on average. Its competing phases and elements may have used any of our builds. Put on one zero, their energies agreed within 0.13 meV per atom in nine of ten, but about one magnetic run in fifty ended in another state."}, "notes": ["A learned potential took the relaxation's first steps, and DFT finished it. No distortion of lower symmetry was looked for, except any that an order of spins or orbitals brings, so the crystal may be unstable against one.", "The hull is built from a list of measured and predicted phases of these elements, in the same method. Most of those were relaxed by a learned potential and then loosely by DFT, which in a few left the potential's cell as it was.", "The formation energy is relative to bcc Li, double hcp La, fcc Al and O₂ molecules.", "Our list of phases has no other structure of this formula, so none was compared.", "The gap in r²SCAN is typically 20 to 30% too narrow, by our tests."], "structure": {"cell": {"a": 5.196, "c": 6.659}, "sites": [["Li", "4d", 0, 0.5, 0.25], ["La", "2a", 0, 0, 0], ["Al", "2b", 0, 0, 0.5], ["O", "8i", 0.1988, 0.1988, 0.3491]], "relaxed_in": "r²SCAN", "before_relaxation": {"source": "a calculated one from the Alexandria database", "space_group": "I-42m", "cell": {"a": 5.23, "c": 6.745}, "sites": [["Li", "4d", 0, 0.5, 0.25], ["La", "2a", 0, 0, 0], ["Al", "2b", 0, 0, 0.5], ["O", "8i", 0.2008, 0.2008, 0.3518]]}}, "values": {"formation_energy_eV_per_atom": -2.992, "energy_above_hull_meV_per_atom": 23, "cohesive_energy_eV_per_atom": 5.75, "band_gap_eV": 5.3, "gap_is_direct": false, "least_direct_gap_eV": 5.47, "density_g_per_cm3": 4.5, "volume_Å3_per_atom": 11.23, "magnetic_order": "none", "dimensions_of_bonding": 3, "is_polar": false, "nearest_neighbours_Å": {"Al–O": 1.77, "Li–O": 1.99, "La–O": 2.43}, "neighbours": {"Li": "4 O at 1.99 Å [LiO₄, with angles of 96 and 141°]", "La": "8 O (4 at 2.43 and 4 at 2.75 Å) [LaO₈ triangular dodecahedron]", "Al": "4 O at 1.77 Å [AlO₄ tetrahedron]", "O": "1 Al at 1.77 Å, 2 Li at 1.99 Å and 2 La at 2.43 and 2.75 Å"}, "shortest_distances_of_other_pairs_Å": {"Li–La": 3.09, "Li–Al": 3.09, "Li–Li": 3.33, "La–Al": 3.33}, "lowest_mixture_of_other_formulas": [{"formula": "Li5AlO4", "space_group": "Pbca", "share_of_atoms": 0.5, "formation_energy_eV_per_atom": -2.396, "structure_is_from": "the Materials Project"}, {"formula": "LaAlO3", "space_group": "R-3c", "share_of_atoms": 0.375, "formation_energy_eV_per_atom": -3.617, "structure_is_from": "the Materials Project"}, {"formula": "La2O3", "space_group": "P-3m1", "share_of_atoms": 0.125, "formation_energy_eV_per_atom": -3.683, "structure_is_from": "the Materials Project"}], "energy_above_that_mixture_meV_per_atom": 23}, "notes_on_the_results": {"notes": ["Through its 4 O, Li shares edges with 4 La, and corners with 4 Li (Li–O–Li 135°) and 4 Al. Through its 8 O, La shares edges with 8 Li and 2 Al, and corners with 8 La and 4 Al. Through its 4 O, Al shares edges with 2 La, and corners with 8 Li and 4 La.", "No moments survive from a start with parallel spins.", "The band gap is indirect, from the zone-boundary point k = (0, 0, 1) to Γ. The least direct gap lies at a point near k = (0.06, 0, 0). Here k is in the reciprocal axes of the conventional cell."]}, "run_times": {"relaxation_and_ground_state": ["The learned potential PET-MAD, first guess at the structure, which DFT may not use (8 atoms): 11 s on 4 vCPUs (AMD EPYC).", "r²SCAN single point, 2 runs (8 atoms): 8 s (5×5×5 k-mesh, spin-polarised) and 12 s (432 k-points) on 4 vCPUs (Intel Xeon).", "r²SCAN relaxation (8 atoms, 5×5×5 k-mesh, 5 steps): 10 s on 4 vCPUs (Intel Xeon).", "r²SCAN single point with band energies, 3 runs (8 atoms, 5×5×5 k-mesh): from 5 s (bands at 15 k-points) to 9 s (bands at 66 k-points) on 4 vCPUs (Intel Xeon), summing to 21 s.", "Together these used 4.1 vCPU-minutes."]}}